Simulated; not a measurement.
{"formula": "EuSnP", "space_group": "P4/nmm", "property": "magnetic moments under pressure", "method": {"name": "r²SCAN+rVV10, from cells of slightly less and more volume with the shape and atoms relaxed, at 0 K", "program": "dft", "known_error": "In our tests of r²SCAN on three strongly magnetic metals, the net moment's fall with pressure was within 12% of the measured one in two of them, but three times too small in YFe₂, and in 29 crystals whose d ln m/d ln V was 1 or more, another meta-GGA found no magnetic order in half, and typically differed by a factor of two in the rest."}, "notes": ["The values leave out spin–orbit coupling.", "The remaining notes are on the crystal's structure and ground state.", "r²SCAN puts Eu's filled 4f levels too high, which narrows the gap of a compound of divalent Eu or closes it, and its volume can be 5% too small. It also binds trivalent Eu too weakly, by about 0.6 eV for each Eu atom beyond its usual error, in our test against measurement."], "caution": "The crystal's structure or ground state is in some doubt; see the notes after the results.", "values": {"log_moment_slope_with_log_volume": 0.04, "hydrostatic_bulk_modulus_GPa": 53.7}, "structure": {"origin_choice": 2, "cell": {"a": 4.246, "c": 8.662}, "sites": [["Eu", "2c", 0.25, 0.25, 0.1695], ["Sn", "2c", 0.25, 0.25, 0.5481], ["P", "2c", 0.25, 0.25, 0.8352]], "relaxed_in": "r²SCAN+rVV10", "starting_structure": "a measured one from the Crystallography Open Database"}, "ground_state": {"method": "r²SCAN+rVV10", "program": "dft", "energy_above_hull_meV_per_atom": 0, "magnetic_order": "ferromagnetic"}, "notes_on_the_results": {"notes": ["With 2% less and more volume (steps of 0.02 in ln V), and the shape and atoms relaxed, in the same magnetic order, the pressure changes by +1.12 and −1.03 GPa, which is a bulk modulus of 53.7 GPa. Each 1% of volume changes a by 0.35% and c by 0.30%.", "The integral of the spin density's size, which is 2.34 μB per atom, changes by −0.06% when squeezed and by +0.08% when stretched, so d ln m/d ln V is 0.04. The net moment changes by −0.001 and +0.002 μB per formula unit.", "The remaining notes are on the crystal's structure and ground state.", "Spin–orbit coupling takes the ground state's density of states at the Fermi level from 0.58 to 0.77 per eV per atom. So large a change may come from a sharp peak, and is then unreliable.", "r²SCAN+rVV10 can choose the wrong magnetic order in a metal."]}, "run_times": {"this_property": ["r²SCAN+rVV10 relaxation in a fixed cell, 5 runs (6 atoms, 512 k-points, spin-polarised): from 13 s (1 step) to 25 s (4 steps) on 16 vCPUs (AMD EPYC), summing to 91 s."]}}